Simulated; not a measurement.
{"formula": "CaPO3F·2H2O", "space_group": "P-1", "property": "orbital make-up of the electronic states", "method": {"name": "r²SCAN+rVV10, with Löwdin's projections of the states", "program": "our DFT code", "known_error": "In our tests on 61 crystals, our DFT code and VASP agreed within 0.05 eV on a centre and 1 point on a share nine times in ten, but another choice of orbitals often changes a share by 10 to 60% of itself, and typically moves a centre by 0.1 eV, or by 0.3 for an early metal's d and 0.7 for a metal's p."}, "notes": ["Our DFT code projects the states on free atoms' orbitals, made orthogonal by Löwdin's method, and our own script averages over energy, so counts and shares are approximate.", "A shell's centre is the mean energy of the middle 80% of its filled states, over all its element's atoms, and its marks are the means around their 10% and 90% points. Its count includes its share of the bonds, so a formally empty shell has one too.", "What a shell has below the lowest energy that is counted, as in the 2s bands of N, O and F, is left out, so its count can be short.", "Energies are from the valence-band top, and states are counted down to −12 eV. A shell may have gaps between its marks, so its centre is a mean and needn't be a level. Weight in a distant band can pull a mark far out, and the centre too.", "The shares of the highest filled and the lowest empty state are means over any states that are degenerate with them. Those within 0.3 eV can differ, since a flatter band nearby can outweigh that state.", "The empty d shell of Ca is projected on for the shares, and not for the counts.", "The d shell of Ca is wide enough to take in part of the neighbours' states, so its weight in the filled states can be too high.", "The remaining notes are on the crystal's structure and ground state.", "The gap in r²SCAN+rVV10 is typically 20 to 30% too narrow, by our tests."], "caution": "Some of these results are doubtful; see the notes after them.", "structure": {"cell": {"a": 5.702, "b": 5.96, "c": 8.252, "alpha": 109.26, "beta": 92.33, "gamma": 113.85}, "sites": [["Ca", "2i", 0.0251, 0.3282, 0.1493], ["H", "2i", 0.1129, 0.8656, 0.3668], ["H", "2i", 0.1937, 0.7764, 0.5101], ["H", "2i", 0.2255, 0.2943, 0.4785], ["H", "2i", 0.394, 0.2122, 0.3395], ["P", "2i", 0.4445, 0.1494, 0.8469], ["O", "2i", 0.0804, 0.7103, 0.3949], ["O", "2i", 0.2528, 0.1493, 0.967], ["O", "2i", 0.2238, 0.2152, 0.3549], ["O", "2i", 0.2692, 0.6963, 0.0671], ["O", "2i", 0.3601, 0.8678, 0.7162], ["F", "2i", 0.4128, 0.3066, 0.7306]], "relaxed_in": "r²SCAN+rVV10", "starting_structure": "a measured one from the Crystallography Open Database"}, "values": {"filled_shells": {"H 1s": {"electrons_per_atom": 0.4, "centre_eV": -6.63, "lower_mark_eV": -7.5, "upper_mark_eV": -3.7}, "P 3p": {"electrons_per_atom": 1.0, "centre_eV": -4.61, "lower_mark_eV": -6.8, "upper_mark_eV": -2.0}, "O 2p": {"electrons_per_atom": 5.1, "centre_eV": -2.64, "lower_mark_eV": -6.5, "upper_mark_eV": -0.6}, "F 2p": {"electrons_per_atom": 5.5, "centre_eV": -4.97, "lower_mark_eV": -8.0, "upper_mark_eV": -2.5}}, "shares_within_0.3_eV_of_the_valence_band_top_percent": {"O 2p": 97, "Ca 3d": 2, "the rest": 1}, "shares_within_0.3_eV_of_the_conduction_band_bottom_percent": {"H 1s": 26, "O 2p": 4, "Ca 3d": 1, "the rest": 68}, "shares_of_the_highest_filled_state_percent": {"O 2p": 98, "Ca 3d": 1, "the rest": 1}, "shares_of_the_lowest_empty_state_percent": {"H 1s": 25, "O 2p": 2, "Ca 3d": 1, "the rest": 71}}, "ground_state": {"method": "r²SCAN+rVV10", "program": "our DFT code", "energy_above_hull_meV_per_atom": 27, "magnetic_order": "none"}, "notes_on_the_results": {"notes": ["The rest of the states lies in shells that aren't named, such as most elements' outer s, or in no orbital, as between the atoms. At the conduction-band bottom it is so large that the named shells are a poor description. Most metals' empty p shells aren't projected on, so their neighbours' counts and shares take in part of that weight.", "The remaining notes are on the crystal's structure and ground state.", "Its volume ends 5% smaller than in the measured structure from which it began. The calculation leaves out thermal and zero-point expansion."]}, "run_times": {"this_property": ["Our DFT code, r²SCAN+rVV10 single point with density of states, 2 runs (24 atoms, 100 k-points, 968-point k-mesh for the density of states): 48 to 50 s each on 16 vCPUs (AMD EPYC).", "Of these, the runs added for the analysis of the shells (methods run: r²SCAN+rVV10) used 13 vCPU-minutes.", "Of these, the runs added for the analysis of the band edges (methods run: r²SCAN+rVV10) used 13 vCPU-minutes.", "A calculation may also rest on runs that weren't added for it."]}}